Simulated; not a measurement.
{"formula": "Rb2CuFeCl6", "space_group": "Fm-3m", "property": "electric field gradients and quadrupole couplings", "method": {"name": "r²SCAN+U (U = 2.5 eV on Fe)", "program": "dft", "known_error": "In our tests on 74 crystals, none a known magnet or with a U, 83 quadrupole couplings lay typically 10% from the measured ones, but small ones can be far off, and in four salts with nearly degenerate d orbitals Fe's Mössbauer splittings were mostly 1.6 to 3 times too large."}, "notes": ["The gradients are for atoms at rest. Vzz is the tensor's principal value of largest size. A coupling is the size of eQVzz/h, for the isotope's tabulated quadrupole moment Q (Stone, IAEA, INDC(NDS)-0833, 2021).", "The remaining notes are on the crystal's structure and ground state.", "r²SCAN binds monovalent Cu in halides too weakly against divalent Cu and the metal, by 0.3 to 0.5 eV for each Cu atom in our tests against measurement. So it makes the real CuCl, CuBr and CuI unstable, and halides with less Cu too stable.", "In our tests on five chlorides and bromides, the gap in r²SCAN with a U was up to 1.5 eV too narrow.", "r²SCAN+U can choose the wrong magnetic order, or give one to a crystal that really has none."], "caution": "The crystal's structure or ground state is in some doubt; see the notes after the results.", "structure": {"cell": {"a": 9.869}, "sites": [["Rb", "8c", 0.25, 0.25, 0.25], ["Cu", "4a", 0, 0, 0], ["Fe", "4b", 0.5, 0.5, 0.5], ["Cl", "24e", 0.2533, 0, 0]], "relaxed_in": "r²SCAN+U (U = 2.5 eV on Fe)", "starting_structure": "a calculated one from the Open Quantum Materials Database"}, "values": {"sites": {"Rb": {"Vzz_1e21_V_per_m2": -0.13, "asymmetry": 0.0, "isotope": "87Rb", "quadrupole_coupling_size_MHz": 0.419, "highest_NQR_line_MHz": 0.209}, "Cu": {"Vzz_1e21_V_per_m2": 1.25, "asymmetry": 0.0, "isotope": "63Cu", "quadrupole_coupling_size_MHz": 6.64, "highest_NQR_line_MHz": 3.32}, "Fe": {"Vzz_1e21_V_per_m2": 0.043, "asymmetry": 0.0}, "Cl": {"Vzz_1e21_V_per_m2": 16.2, "asymmetry": 0.0, "Vzz_axis": "along ⟨100⟩ (along its bonds to Cu and Fe)", "isotope": "35Cl", "quadrupole_coupling_size_MHz": 32.0, "highest_NQR_line_MHz": 16.0}}}, "ground_state": {"method": "r²SCAN+U", "program": "dft", "energy_above_hull_meV_per_atom": 28, "magnetic_order": "antiferromagnetic"}, "notes_on_the_results": {"notes": ["Among the atoms of Cl, Vzz lies along 3 different directions.", "By Löwdin's projections, Cl's p orbital along the axis of Vzz holds 1.73 electrons, and the two across it 1.95 each on average. These counts move charge from anions to cations, so they compare only between sites with like neighbours, and to about 0.03 electron. In our tests such counts followed large changes of a gradient, but not always those of about 10%.", "The gradients are those of the magnetic state, whose order, uneven filling of the orbitals or slight distortion can give a site a gradient or an asymmetry that the structure's symmetry forbids. Where it makes a site's atoms differ, the largest is given. Vzz runs from +13.8 to +16.2 at Cl. An NQR line leaves out the hyperfine field of that order, which would split it.", "The remaining notes are on the crystal's structure and ground state.", "In its magnetic order, a distortion strains the crystal by up to 2.1% and shifts atoms by up to 0.09 Å, which is averaged out in the structure that is given."]}, "run_times": {"this_property": ["r²SCAN+U single point with electric field gradients (20 atoms, 96 k-points, spin-polarised): 41 s on 16 vCPUs (Intel Xeon).", "r²SCAN+U single point (20 atoms, 96 k-points, spin-polarised): 37 s on 16 vCPUs (Intel Xeon).", "Together these used 21 vCPU-minutes."]}}